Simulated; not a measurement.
{"formula": "CaNi4Ge6", "space_group": "I-42m", "property": "relaxed structure and formation energy", "method": {"name": "r²SCAN", "program": "dft", "known_error": "On alloys and other crystals with few anions or none in our tests, it missed measured formation enthalpies by 0.05 eV per atom and volumes by 1.5% on average. Its competing phases and elements may have used any of our builds. Put on one zero, their energies agreed within 0.13 meV per atom in nine of ten, but about one magnetic run in fifty ended in another state."}, "notes": ["A learned potential took the relaxation's first steps, and DFT finished it. No distortion of lower symmetry was looked for, except any that an order of spins or orbitals brings, so the crystal may be unstable against one.", "The hull is built from a list of measured and predicted phases of these elements, in the same method. Most of those were relaxed by a learned potential and then loosely by DFT, which in a few left the potential's cell as it was.", "In our tests the cohesive energies of 22 transition metals missed by 0.4 eV per atom on average, and a compound carries its elements' errors in proportion.", "The states at the Fermi level are averaged over about 0.1 eV.", "A label such as Ge1 counts that element's sites, in the structure's order.", "The formation energy is relative to fcc Ca, ferromagnetic fcc Ni and diamond Ge.", "Our list of phases has no other structure of this formula, so none was compared."], "structure": {"cell": {"a": 6.271, "c": 8.75}, "sites": [["Ca", "2a", 0, 0, 0], ["Ni", "8i", 0.1629, 0.1629, 0.4034], ["Ge", "4c", 0, 0.5, 0], ["Ge", "8i", 0.1956, 0.1956, 0.6865]], "relaxed_in": "r²SCAN", "before_relaxation": {"source": "a calculated one from the Alexandria database", "space_group": "I-42m", "cell": {"a": 6.334, "c": 8.874}, "sites": [["Ca", "2a", 0, 0, 0], ["Ni", "8i", 0.164, 0.164, 0.4061], ["Ge", "4c", 0, 0.5, 0], ["Ge", "8i", 0.1941, 0.1941, 0.6899]]}}, "values": {"formation_energy_eV_per_atom": -0.255, "energy_above_hull_meV_per_atom": 95, "cohesive_energy_eV_per_atom": 4.25, "band_gap_eV": 0.0, "states_at_fermi_level_per_eV_per_atom": 0.43, "unenhanced_sommerfeld_coefficient_mJ_per_K2_per_mol_of_atoms": 1.02, "density_g_per_cm3": 6.86, "volume_Å3_per_atom": 15.64, "magnetic_order": "none", "dimensions_of_bonding": 3, "is_polar": false, "nearest_neighbours_Å": {"Ni–Ge": 2.27, "Ca–Ni": 3.11}, "neighbours": {"Ca": "4 Ni at 3.11 Å and 12 Ge (4 at 3.14, 4 at 3.15 and 4 at 3.25 Å)", "Ni": "6 Ge at 2.27 to 2.50 Å, 3 Ni (2 at 2.65 and 1 at 2.89 Å) and 1 Ca at 3.11 Å", "Ge1": "4 Ni at 2.50 Å, 4 Ge at 2.79 Å and 2 Ca at 3.14 Å", "Ge2": "4 Ni (1 at 2.27, 2 at 2.39 and 1 at 2.49 Å), 2 Ge at 2.79 Å and 2 Ca at 3.15 and 3.25 Å"}, "lowest_mixture_of_other_formulas": [{"formula": "NiGe", "space_group": "Pnma", "share_of_atoms": 0.545, "formation_energy_eV_per_atom": -0.263, "structure_is_from": "the Materials Project"}, {"formula": "CaNiGe2", "space_group": "Cmcm", "share_of_atoms": 0.364, "formation_energy_eV_per_atom": -0.57, "structure_is_from": "the Materials Project"}, {"formula": "Ge", "share_of_atoms": 0.091}], "energy_above_that_mixture_meV_per_atom": 95}, "notes_on_the_results": {"notes": ["No lower state came from starting with parallel or opposed spins."]}, "run_times": {"relaxation_and_ground_state": ["The learned potential PET-OMat, first guess at the structure, which DFT may not use (11 atoms): 11 s on 4 vCPUs (AMD EPYC).", "r²SCAN single point, 7 runs (11 atoms): from 7 s (192 k-points, light settings) to 27 s (75 k-points, spin-polarised) on 4 vCPUs, summing to 1.8 min.", "r²SCAN single point, 4 runs (spin-polarised, light settings): from 11 s (11 atoms, 192 k-points) to 23 s (22 atoms, 96 k-points) on 16 vCPUs, summing to 66 s.", "r²SCAN relaxation (11 atoms, 6×6×6 k-mesh, 6 steps): 18 s on 16 vCPUs (Intel Xeon).", "r²SCAN single point with band energies (11 atoms, 7×7×7 k-mesh, bands at 145 k-points): 29 s on 16 vCPUs (Intel Xeon).", "Together these used 38 vCPU-minutes."]}}